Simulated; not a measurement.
{"formula": "DyOF", "space_group": "R-3m", "property": "electric field gradients and quadrupole couplings", "method": {"name": "r²SCAN", "program": "our DFT code", "known_error": "In our tests on 74 crystals, 83 quadrupole couplings of various elements lay typically 10% from the measured ones, and within 25% four times in five, though small ones can be far off."}, "notes": ["The gradients are for atoms at rest. Vzz is the tensor's principal value of largest size. A coupling is the size of eQVzz/h, for the isotope's tabulated quadrupole moment Q (Stone, IAEA, INDC(NDS)-0833, 2021).", "Any hyperfine field from the 4f moments of Dy is left out.", "The remaining notes are on the crystal's structure and ground state.", "Dy is calculated as trivalent, with its 4f electrons held in the core, so their moment and levels are left out. Its PAW file is pslibrary's, regenerated with an added f projector that was set by agreement with VASP.", "The gap in r²SCAN is usually too narrow, but the 4f levels that are left out, above all Pr's and Tb's, can really lie inside a wide gap, and make the real one narrower still."], "values": {"sites": {"Dy": {"Vzz_1e21_V_per_m2": null}, "O": {"Vzz_1e21_V_per_m2": -0.51, "asymmetry": 0.0, "Vzz_axis": "along c (towards a neighbouring Dy)", "isotope": "17O", "quadrupole_coupling_size_MHz": 0.316, "highest_NQR_line_MHz": 0.095}, "F": {"Vzz_1e21_V_per_m2": 1.03, "asymmetry": 0.0}}}, "structure": {"cell": {"a": 3.789, "c": 18.845}, "sites": [["Dy", "6c", 0, 0, 0.2417], ["O", "6c", 0, 0, 0.1213], ["F", "6c", 0, 0, 0.3696]], "relaxed_in": "r²SCAN", "starting_structure": "a calculated one from the Materials Project"}, "ground_state": {"method": "r²SCAN", "program": "our DFT code", "energy_above_hull_meV_per_atom": 0, "magnetic_order_without_4f_moments": "none"}, "notes_on_the_results": {"notes": ["In 10²¹ V/m², Vzz comes out as +2.93 (asymmetry 0.00) at Dy. That isn't given as a value, since the 4f electrons are frozen as a round shell, which leaves out their own gradient.", "By Löwdin's projections, O's p orbital along the axis of Vzz holds 1.68 electrons, and the two across it 1.66 each on average. These counts move charge from anions to cations, so they compare only between sites with like neighbours, and to about 0.03 electron. In our tests an imbalance of under 0.2 electron followed the gradient poorly."]}, "run_times": {"this_property": ["Our DFT code, r²SCAN single point with electric field gradients (6 atoms, 500 k-points): 4 s on 4 vCPUs (AMD EPYC).", "Our DFT code, r²SCAN single point (6 atoms, 500 k-points): 6 s on 4 vCPUs (AMD EPYC).", "Together these used 40 vCPU-seconds."]}}